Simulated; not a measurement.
{"formula": "Pd5AuZn6", "space_group": "Cmmm", "property": "orbital make-up of the electronic states", "method": {"name": "r²SCAN, with Löwdin's projections of the states", "program": "our DFT code", "known_error": "In our tests on 61 crystals, our DFT code and VASP agreed within 0.05 eV on a centre and 1 point on a share nine times in ten, but another choice of orbitals often changes a share by 10 to 60% of itself, and typically moves a centre by 0.1 eV, or by 0.3 for an early metal's d and 0.7 for a metal's p."}, "notes": ["Our DFT code projects the states on free atoms' orbitals, made orthogonal by Löwdin's method, and our own script averages over energy, so counts and shares are approximate.", "A shell's centre is the mean energy of the middle 80% of its filled states, over all its element's atoms, and its marks are the means around their 10% and 90% points. Its count includes its share of the bonds, so a formally empty shell has one too.", "In our tests against measurement (in arXiv:1505.05245 and arXiv:2007.11150), r²SCAN put the d states of Zn and Cd 1.6 to 3.2 eV too high.", "Energies are from the Fermi level, and states are counted down to −12 eV, or −17 for Zn 3d. A shell may have gaps between its marks, so its centre is a mean and needn't be a level. Weight in a distant band can pull a mark far out, and the centre too.", "Densities of states are of both spins, and are converged to about 5%, except beside narrow peaks and in dips. Those at the Fermi level are averaged over about 0.1 eV, so beside a steep edge they take in its tail.", "These states are calculated without spin–orbit coupling, which would split Au 5d."], "caution": "Some of these results are doubtful; see the notes after them.", "values": {"filled_shells": {"Pd 4d": {"electrons_per_atom": 9.6, "centre_eV": -3.38, "lower_mark_eV": -5.7, "upper_mark_eV": -2.1}, "Au 5d": {"electrons_per_atom": 9.8, "centre_eV": -5.41, "lower_mark_eV": -7.4, "upper_mark_eV": -3.3}, "Zn 3d": {"electrons_per_atom": 10.0, "centre_eV": -7.64, "lower_mark_eV": -8.0, "upper_mark_eV": -6.8}}, "states_at_the_fermi_level_per_eV_per_atom": 0.23, "mean_states_per_eV_per_atom_in_ranges_from_the_fermi_level": {"−1.5 to 0 eV": 0.25, "−0.3 to 0 eV": 0.21, "0 to 0.3 eV": 0.27, "0 to 1.5 eV": 0.29}, "shares_at_the_fermi_level_percent": {"Pd 4d": 23, "Au 5d": 2, "Zn 3d": 1, "the rest": 74}, "states_at_the_fermi_level_per_eV_per_atom_of_its_element": {"Pd 4d": 0.13, "Au 5d": 0.053, "Zn 3d": 0.006}}, "structure": {"cell": {"a": 4.034, "b": 12.102, "c": 6.982}, "sites": [["Pd", "2a", 0, 0, 0], ["Pd", "4i", 0, 0.3338, 0], ["Pd", "4j", 0, 0.334, 0.5], ["Au", "2d", 0, 0, 0.5], ["Zn", "4l", 0, 0.5, 0.2417], ["Zn", "8n", 0, 0.1694, 0.2458]], "relaxed_in": "r²SCAN", "starting_structure": "a calculated one from the Alexandria database"}, "ground_state": {"method": "r²SCAN", "program": "our DFT code", "energy_above_hull_meV_per_atom": 4, "magnetic_order": "none"}, "notes_on_the_results": {"notes": ["Within 1.5 eV of the Fermi level the density of states, per eV and atom and averaged over about 0.1 eV, is highest (0.37) at +0.40 eV. Within 1.5 eV of the Fermi level it is lowest (0.20) at −0.70 eV.", "The rest of the states lies in shells that aren't named, such as most elements' outer s, or in no orbital, as between the atoms. At the Fermi level it is so large that the named shells are a poor description. Most metals' empty p shells aren't projected on, so their neighbours' counts and shares take in part of that weight.", "The remaining notes are on the crystal's structure and ground state.", "The crystal's relaxation moved far from the starting structure."]}, "run_times": {"this_property": ["Our DFT code, r²SCAN single point with density of states (12 atoms, 405 k-points, 2,890-point k-mesh for the density of states): 50 s on 16 vCPUs (AMD EPYC)."]}}